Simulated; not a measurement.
{"formula": "CsReBrCl3", "space_group": "Ama2", "property": "Bader charges", "method": {"name": "r²SCAN+rVV10, with Bader's analysis of the density", "program": "our DFT code", "known_error": "In our tests on over 100 crystals, our DFT code's and VASP's mean charges of an element differed by 0.01 e in the median, and by about 0.3 e at most, in perchlorates, where our DFT code's match a calculation with all the electrons."}, "notes": ["Sites are numbered by element in the order of the structure's list, and are given only where an element's atoms differ by 0.05 e or more.", "A Bader charge is not an oxidation state: in a salt it's usually smaller, and in an alloy it also counts how the atoms share the space.", "Our own script averages the atoms' charges, and gives any maximum of the density on a bond between two like atoms of a non-metal or metalloid to those atoms.", "The values leave out spin–orbit coupling.", "The remaining notes are on the crystal's structure and ground state.", "The gap of a halide in r²SCAN+rVV10 is typically 25 to 35% too narrow, by our tests."], "structure": {"cell": {"a": 10.782, "b": 14.171, "c": 14.029}, "sites": [["Cs", "4a", 0, 0, 0], ["Cs", "4b", 0.25, 0.0974, 0.3905], ["Cs", "4b", 0.25, 0.3201, 0.1132], ["Re", "4b", 0.25, 0.1418, 0.7741], ["Re", "8c", 0.1366, 0.283, 0.7266], ["Br", "4b", 0.25, 0.4336, 0.6772], ["Br", "8c", 0.013, 0.1371, 0.7762], ["Cl", "4b", 0.25, 0.0609, 0.6307], ["Cl", "4b", 0.25, 0.1617, 0.9383], ["Cl", "4b", 0.25, 0.468, 0.3353], ["Cl", "8c", 0.0736, 0.1346, 0.1965], ["Cl", "8c", 0.0999, 0.3507, 0.8757], ["Cl", "8c", 0.1008, 0.2475, 0.5676]], "relaxed_in": "r²SCAN+rVV10", "starting_structure": "a calculated one from the Materials Project"}, "values": {"mean_charges_e": {"Cs": 0.88, "Re": 1.25, "Br": -0.37, "Cl": -0.58}, "charges_of_unlike_sites_e": {"Cl1": -0.55, "Cl2": -0.54, "Cl3": -0.68, "Cl4": -0.69, "Cl5": -0.54, "Cl6": -0.52}, "mean_basin_volumes_Å3": {"Cs": 37.4, "Re": 13.7, "Br": 31.3, "Cl": 29.6}}, "ground_state": {"method": "r²SCAN+rVV10", "program": "our DFT code", "energy_above_hull_meV_per_atom": 57, "magnetic_order": "none"}, "notes_on_the_results": {"notes": ["The basins leave out 4% of the cell, where the density is under 0.001 electrons per bohr³."]}, "run_times": {"this_property": ["Our DFT code, r²SCAN+rVV10 single point with Bader charges (36 atoms, 36 k-points): 55 s on 16 vCPUs (AMD EPYC)."]}}